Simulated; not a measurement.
{"formula": "NbCo2Pd", "space_group": "P4/mmm", "property": "relaxed structure and formation energy", "method": {"name": "r²SCAN", "program": "dft", "known_error": "On magnetic metals in our tests, it missed measured formation enthalpies by 0.08 eV per atom and volumes by 2% on average. Its competing phases and elements may have used any of our builds. Put on one zero, their energies agreed within 0.13 meV per atom in nine of ten, but about one magnetic run in fifty ended in another state."}, "notes": ["A learned potential took the relaxation's first steps, and DFT finished it. No distortion of lower symmetry was looked for, except any that an order of spins or orbitals brings, so the crystal may be unstable against one.", "The hull is built from a list of measured and predicted phases of these elements, in the same method. Most of those were relaxed by a learned potential and then loosely by DFT, which in a few left the potential's cell as it was.", "In our tests the cohesive energies of 22 transition metals missed by 0.4 eV per atom on average, and a compound carries its elements' errors in proportion.", "The states at the Fermi level are averaged over about 0.1 eV.", "Our list of phases has no other structure of this formula, so none was compared.", "r²SCAN puts the magnetic metals Cr, Fe and Co too low in energy beside many of their compounds, so one that has been made can seem unstable, most of all where that element is among its competing phases. In our tests, the formation energies of CoSb, Co₂P, Zr₂Co, HfCo₂, FeGe, FeSi and Cr₃Si lay about 0.1 to 0.2 eV per atom above measured ones, but those of Pt's alloys with Cr or Fe (CrPt₃, FePt, FePt₃ and Fe₃Pt) lay about as far below.", "r²SCAN can give a metal moments that are too large, or that the real one lacks, and can choose the wrong order."], "values": {"formation_energy_eV_per_atom": -0.078, "energy_above_hull_meV_per_atom": 117, "cohesive_energy_eV_per_atom": 5.07, "band_gap_eV": 0.0, "states_at_fermi_level_per_eV_per_atom": 0.3, "unenhanced_sommerfeld_coefficient_mJ_per_K2_per_mol_of_atoms": 0.7, "density_g_per_cm3": 10.09, "volume_Å3_per_atom": 13.05, "magnetic_order": "ferromagnetic", "kind_of_order_is_decided_in_this_method": true, "net_moment_μB_per_formula_unit": 0.89, "dimensions_of_bonding": 3, "is_polar": false, "nearest_neighbours_Å": {"Co–Pd": 2.62, "Nb–Co": 2.62}, "neighbours": {"Nb": "8 Co at 2.62 Å and 4 Pd at 2.70 Å [cuboctahedron]", "Co": "4 Nb at 2.62 Å, 4 Pd at 2.62 Å and 4 Co at 2.70 Å [cuboctahedron]", "Pd": "8 Co at 2.62 Å and 4 Nb at 2.70 Å [cuboctahedron]"}, "shortest_distances_of_other_pairs_Å": {"Nb–Nb": 3.59, "Pd–Pd": 3.59}, "lowest_mixture_of_other_formulas": [{"formula": "NbPd2", "space_group": "Immm", "share_of_atoms": 0.375, "formation_energy_eV_per_atom": -0.436, "structure_is_from": "the Materials Project"}, {"formula": "Co", "share_of_atoms": 0.375}, {"formula": "NbCo", "space_group": "Pm-3m", "share_of_atoms": 0.25, "formation_energy_eV_per_atom": -0.127, "structure_is_from": "the Materials Project"}], "energy_above_that_mixture_meV_per_atom": 117}, "structure": {"cell": {"a": 3.813, "c": 3.589}, "sites": [["Nb", "1a", 0, 0, 0], ["Co", "2e", 0, 0.5, 0.5], ["Pd", "1c", 0.5, 0.5, 0]], "relaxed_in": "r²SCAN", "before_relaxation": {"source": "a calculated one from the Alexandria database", "space_group": "P4/mmm", "cell": {"a": 3.854, "c": 3.598}, "sites": [["Nb", "1a", 0, 0, 0], ["Co", "2e", 0, 0.5, 0.5], ["Pd", "1c", 0.5, 0.5, 0]]}}, "notes_on_the_results": {"notes": ["The formation energy is relative to bcc Nb, ferromagnetic fcc Co (lower in r²SCAN than its usual form) and fcc Pd (ferromagnetic in r²SCAN, unlike the real metal; the moments lower that metal by about 10 meV per Pd atom)."]}, "run_times": {"relaxation_and_ground_state": ["The learned potential PET-OMat, first guess at the structure, which DFT may not use (4 atoms): 8 s on 4 vCPUs (AMD EPYC).", "r²SCAN single point (4 atoms, 180 k-points, spin-polarised): 8 s on 4 vCPUs (Intel Xeon).", "r²SCAN relaxation (4 atoms, 686 k-points, spin-polarised, 5 steps): 14 s on 4 vCPUs (Intel Xeon).", "r²SCAN relaxation, 4 runs (spin-polarised): from 11 s (4 atoms, 3,888 k-points, 5 steps) to 28 s (4 atoms, 4,312 k-points, 5 steps) on 16 vCPUs, summing to 72 s.", "r²SCAN single point, 9 runs (light settings): from 6 s (4 atoms, 800 k-points) to 42 s (8 atoms, 400 k-points, spin-polarised) on 4 vCPUs (Intel Xeon), summing to 3.2 min.", "r²SCAN single point, 3 runs (8 atoms, spin-polarised): from 10 s (432 k-points, light settings) to 44 s (2,156 k-points) on 16 vCPUs, summing to 70 s.", "r²SCAN single point with band energies (4 atoms, 4,312 k-points, bands at 356 k-points, spin-polarised): 17 s on 16 vCPUs (Intel Xeon).", "Together these used 57 vCPU-minutes."]}}